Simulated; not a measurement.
{"formula": "LiNiAmF6", "space_group": "P-31c", "property": "refractive index and optical absorption", "method": {"name": "r²SCAN+U by independent particles, moved to HSE06's gap, without excitons, local fields, phonons or spin–orbit coupling", "program": "dft", "known_error": "We have no test on magnets, and in our tests on 54 other crystals with direct gaps over 1.2 eV, it missed the refractive index measured below the gap by 3% on average."}, "notes": ["Spin–orbit coupling, which is left out, splits a partly filled f shell, and may change the gap and this spectrum markedly.", "The onsets share the error of HSE06's gap. We have no test on such magnets, and in our tests on four magnetic dioxides of actinides HSE06 missed the measured gap by 0.3 eV on average.", "The remaining notes are on the crystal's structure and ground state.", "Nearly all the compounds of Am from which the hull is built are copies of like elements' compounds, so a missing competing phase is likelier than usual.", "A partly filled 5f shell has several states in r²SCAN, and a calculation can end in one that is up to 0.1 eV per atom above the lowest, with another gap and another ranking of the magnetic orders. In our tests against measurement, r²SCAN bound trivalent americium too weakly, by about 0.8 eV for each Am atom, and tetravalent by 0.4. So it can make americium divalent where it really isn't.", "The ground state's moments on americium are the spins alone, without the orbital moments that spin–orbit coupling brings. In trivalent americium, the usual kind, the orbital moment cancels the spin, so americium may really have no moment.", "r²SCAN puts the filled 5f levels of americium too high and the empty ones too low, so the real gap may be much wider than r²SCAN's, as it was by 1.5 to 2 eV in our tests of three dioxides.", "The ground state's two gaps alone don't show whether spin–orbit coupling has inverted the bands.", "With spin–orbit coupling a gap in r²SCAN+U is usually too narrow, unless the bands are inverted, so it needn't be nearer the real one than the gap without.", "r²SCAN+U can choose the wrong magnetic order, or give one to a crystal that really has none."], "caution": "Some of these results are doubtful; see the notes after them.", "structure": {"cell": {"a": 5.138, "c": 10.124}, "sites": [["Li", "2c", "1/3", "2/3", 0.25], ["Ni", "2d", "2/3", "1/3", 0.25], ["Am", "2b", 0, 0, 0], ["F", "12i", 0.0021, 0.3564, 0.6386]], "relaxed_in": "r²SCAN+U (U = 2.4 eV on Ni)", "starting_structure": "a guess, made by putting other elements into another crystal's structure, with its cell estimated from like compounds, by learned potentials and a fit to DFT's volumes"}, "values": {"refractive_index_at_long_wavelengths": 1.52, "electronic_permittivity": 2.32, "refractive_index_at_589_nm": 1.53, "refractive_index_at_589_nm_by_polarisation": {"across c": 1.53, "along c": 1.54}, "birefringence_at_long_wavelengths": 0.014, "birefringence_at_589_nm": 0.015, "abbe_number": 71, "onset_of_direct_absorption_at_1_per_μm_eV": 3.69, "onset_above_band_gap_eV": 0.04, "onset_of_direct_absorption_at_10_per_μm_eV": 6.04, "direct_absorption_at_589_nm_per_μm": 0, "efficiency_of_an_ideal_solar_cell_0.5_μm_thick_by_direct_absorption_percent": 0.4}, "ground_state": {"method": "r²SCAN+U", "program": "dft", "energy_above_hull_meV_per_atom": 58, "magnetic_order": "ferrimagnetic", "kind_of_order_is_decided_in_this_method": false}, "notes_on_the_results": {"notes": ["Every transition is moved up by 2.83 eV, which makes the least direct gap 3.66 eV, as in HSE06. That is also its band gap, to within 0.02 eV.", "The transition across r²SCAN+U's least direct gap, at M, is forbidden or nearly so: its Kane energy 2|p|²/m is under 0.01 eV. No transition at that point up to 3.0 eV higher has a mean Kane energy of 1 eV.", "The polarisations' onsets lie close together: their spread, from where one reaches 1 per μm to where all do, is 0.03 eV.", "Up to 11 eV, the mean ε₂, smoothed by 0.1 eV, has peaks of 0.51 at 6.1 eV, 0.37 at 6.8 eV and 1.2 at 8.9 eV.", "The shift exceeds the gap that it corrects, so the strength of the absorption near the edge is uncertain. Where that absorption is strong, the index is uncertain too, even at long wavelengths. In a magnet one shift for all transitions is crude, and those within an ion's own shell, which colour many such crystals, are missing. Its magnetic order, with its orbitals, has less symmetry than the given structure, and so adds to any difference between polarisations. Domains, or warmth, would average that part out. With Am, spin–orbit coupling could lower the edge by anything from almost nothing to about 1.2 eV, and no value from this spectrum is corrected for that. If p, d or f levels of Am form a band edge, spin–orbit coupling mixes them, which can brighten a weak or forbidden transition, though not one that parity forbids. r²SCAN+U misplaces the f levels of Am, so the transitions from or to them are unreliable.", "The order of its spins splits polarisations that the given structure makes alike, so the spread of the onsets is unsure, and the birefringence may owe something to that order.", "The remaining notes are on the crystal's structure and ground state.", "The magnetic order is undecided, since the lowest states are too close to rank with confidence.", "The gap depends on the order: in r²SCAN+U and on the same k-points, another state, with opposed spins and no net moment, has a gap that is 0.07 eV wider.", "A distortion to a lower symmetry strains the crystal by up to 2.3% and shifts atoms by up to 0.05 Å, which is averaged out in the structure that is given."]}, "run_times": {"this_property": ["HSE06 single point with band energies, 2 runs (18 atoms, 30 k-points, bands at 4 k-points, spin-polarised): 3.6 to 4.7 min each on 16 vCPUs (Intel Xeon).", "PBEsol+U single point, 2 runs (18 atoms, 12 k-points, spin-polarised): 20 to 35 s each on 4 vCPUs (Intel Xeon).", "PBEsol+U search for the lowest filling of the orbitals (18 atoms, 12 k-points, spin-polarised, light settings): 1.7 min on 4 vCPUs (Intel Xeon).", "r²SCAN+U single point with independent-particle optics, 2 runs (18 atoms, 160 k-points, spin-polarised): 70 s (1 k-point for the optics, 58 empty bands) and 14 min (86 empty bands, k·p interpolation between the k-points) on 16 vCPUs (Intel Xeon).", "Together these used 6.4 vCPU-hours."]}}